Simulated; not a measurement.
{"formula": "CaMn2SbO4", "space_group": "C2/c", "property": "Mössbauer parameters", "of": {"nucleus": "121Sb"}, "method": {"name": "r²SCAN", "program": "dft", "known_error": "In our tests its isomer shifts missed 16 measured ones by 0.5 mm/s on average, and its quadrupole couplings missed 83 measured ones of various elements, three of them Sb's, by 10% in the median."}, "notes": ["The parameters are for atoms at rest. Velocities are for the γ ray of 37.13 keV. They are calculated without the U, on the structure and in the magnetic order that r²SCAN+U gave. The coupling is eQVzz, for the ground level's tabulated quadrupole moment Q of −543 mb (Stone, IAEA, INDC(NDS)-0833, 2021).", "The hyperfine field rests on the calculated magnetic order, leaves out its orbital and dipolar parts, and isn't given as a value. At Sb in Pd₂MnSb it was 15% too large (Phys. Rev. C 13, OSTI 7362589).", "The isomer shift is against InSb, from the density at the nucleus by a straight line that is fitted to the measured shifts of 16 sites. In our tests that line put InSb itself at +0.47 mm/s, and not at zero. How well it ranks similar crystals hasn't been tested.", "Spin–orbit coupling is left out, which can move the gradients at and beside Sb. In our tests it moved some heavy elements' by next to nothing, and Bi's in Bi₂Se₃ by over half.", "The gradients are those of the magnetic state, whose order, uneven filling of the orbitals or slight distortion can give a site a gradient or an asymmetry that the structure's symmetry forbids.", "The remaining notes are on the crystal's structure and ground state.", "r²SCAN+U can choose the wrong magnetic order, or give one to a crystal that really has none."], "caution": "The crystal's structure or ground state is in some doubt; see the notes after the results.", "values": {"sites": {"Sb": {"isomer_shift_mm_per_s": -6.79, "quadrupole_coupling_mm_per_s": 19.63, "Vzz_1e21_V_per_m2": -44.8, "asymmetry": 0.08, "Vzz_axis": "at 88° to its shortest bond (to O)", "contact_hyperfine_field_T": null}}}, "structure": {"cell": {"a": 8.833, "b": 9.066, "c": 6.571, "beta": 125.39}, "sites": [["Ca", "4c", 0.25, 0.25, 0], ["Mn", "4a", 0, 0, 0], ["Mn", "4d", 0.25, 0.25, 0.5], ["Sb", "4b", 0, 0.5, 0], ["O", "8f", 0.0311, 0.2486, 0.5364], ["O", "8f", 0.2001, 0.0116, 0.3869]], "relaxed_in": "r²SCAN+U (U = 1.7 eV on Mn)", "starting_structure": "a calculated one from the Alexandria database"}, "ground_state": {"method": "r²SCAN+U", "program": "dft", "energy_above_hull_meV_per_atom": 288, "magnetic_order": "ferrimagnetic", "kind_of_order_is_decided_in_this_method": false}, "notes_on_the_results": {"notes": ["At Sb the calculation gives a contact hyperfine field of size 7.6 T.", "By Löwdin's projections, Sb's valence shell holds 1.79 s and 2.32 p electrons, of which the p orbital along the axis of Vzz holds 1.09 electrons, and the two across it 0.61 each on average. These counts move charge from anions to cations, so they compare only between sites with like neighbours, and to about 0.03 electron. In our tests such counts followed large changes of a gradient, but not always those of about 10%. In a few test crystals an s electron was worth about −19 mm/s of shift, and a p electron +1.", "The remaining notes are on the crystal's structure and ground state.", "Its opposed Mn moments are equal, as in an antiferromagnet, and it counts as ferrimagnetic only because no symmetry relates their sites.", "The electrons with a U may settle in several states, and this is the lowest that a search found in this cell.", "The crystal comes out as a metal with its U, which suits insulators: a U favours moments, and an order of charges or orbitals that would open a gap can be missed."]}, "run_times": {"this_property": ["r²SCAN single point (16 atoms, 45 k-points, spin-polarised): 28 s on 4 vCPUs (AMD EPYC).", "r²SCAN single point, 2 runs (16 atoms, 441 k-points, spin-polarised): 60 to 62 s each on 16 vCPUs (AMD EPYC).", "r²SCAN single point with electric field gradients, 2 runs (16 atoms, spin-polarised): 55 s (441 k-points) and 89 s (891 k-points) on 16 vCPUs (AMD EPYC).", "Together these used 73 vCPU-minutes."]}}